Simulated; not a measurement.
{"formula": "Sr4RhAg", "space_group": "C2/c", "property": "electric field gradients and quadrupole couplings", "method": {"name": "r²SCAN", "program": "dft", "known_error": "In our tests on 74 crystals, 83 quadrupole couplings of various elements lay typically 10% from the measured ones, and within 25% four times in five, though small ones can be far off."}, "notes": ["The gradients are for atoms at rest. Vzz is the tensor's principal value of largest size. A coupling is the size of eQVzz/h, for the isotope's tabulated quadrupole moment Q (Stone, IAEA, INDC(NDS)-0833, 2021). A site's number counts its element's sites in the structure's order."], "caution": "Some of these results are doubtful; see the notes after them.", "structure": {"cell": {"a": 9.98, "b": 14.594, "c": 7.001, "beta": 123.51}, "sites": [["Sr", "8f", 0.1184, 0.171, 0.092], ["Sr", "8f", 0.2123, 0.4398, 0.2786], ["Rh", "4e", 0, 0.0007, 0.25], ["Ag", "4e", 0, 0.6366, 0.25]], "relaxed_in": "r²SCAN", "starting_structure": "a calculated one from the Alexandria database"}, "values": {"sites": {"Sr1": {"Vzz_1e21_V_per_m2": -2.89, "asymmetry": 0.29, "Vzz_axis": "at 17° to its shortest bond (to Rh)", "isotope": "87Sr", "quadrupole_coupling_size_MHz": 21.3, "highest_NQR_line_MHz": 3.53}, "Sr2": {"Vzz_1e21_V_per_m2": -4.49, "asymmetry": 0.85, "Vzz_axis": "towards a neighbouring Rh", "isotope": "87Sr", "quadrupole_coupling_size_MHz": 33.1, "highest_NQR_line_MHz": 5.19}, "Rh": {"Vzz_1e21_V_per_m2": -6.17, "asymmetry": 0.43}, "Ag": {"Vzz_1e21_V_per_m2": 4.55, "asymmetry": 0.18}}}, "ground_state": {"method": "r²SCAN", "program": "dft", "energy_above_hull_meV_per_atom": 16, "magnetic_order": "none"}, "notes_on_the_results": {"notes": ["At Rh and Ag, a coarser mesh of k-points may change the gradient by up to a quarter, or by 0.04 × 10²¹ V/m² where it is small.", "Where the asymmetry is near 1, Vzz's sign and axis say little."]}, "run_times": {"this_property": ["r²SCAN single point with electric field gradients, 2 runs (12 atoms): 19 s (224 k-points) and 29 s (480 k-points) on 16 vCPUs (AMD EPYC)."]}}